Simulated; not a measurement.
{"formula": "YMgTl", "space_group": "P-62m", "property": "Seebeck coefficient against doping and temperature", "of": {"carriers": "electrons"}, "method": {"name": "Boltzmann equation at a constant relaxation time, on r²SCAN's bands with spin–orbit coupling", "program": "The DFT code and BoltzTraP2 26.3.1", "known_error": "In our tests on six undoped semimetals at 300 K, it had the wrong sign in four, and missed the measured coefficients by 9 to 177 μV/K. In later tests with the DFT code on ScAs and WSi₂, whose bands overlap by over 1 eV, it had the right signs, and missed their small coefficients by up to 7 μV/K. Our only test on a doped crystal whose bands overlap by over 0.1 eV in r²SCAN was Cu₃SbSe₄, which is really a semiconductor, and there it missed measured coefficients by up to 340 μV/K."}, "notes": ["BoltzTraP2 interpolated the bands from 622 k-points that symmetry leaves distinct, and misses further points near the edges by about 1 meV.", "Each mass is that of one parabolic band with as many electrons and the same conductivity or Seebeck coefficient. Those are of the electrons alone, and count the undoped crystal's own among them.", "The values without an axis are for grains of all orientations side by side.", "While one sign of carrier conducts, the coefficient depends on how the relaxation time changes with energy, and not on its length. The second set of values has scattering in proportion to the density of states, which in doped crystals missed measurements by more, nearly always falling short, and sometimes had the wrong sign. Among undoped semimetals it had the measured sign in CoSi, NbP, NbAs, TaAs and ScAs, but on r²SCAN's bands not in Fe₂VAl.", "Doping only moves the Fermi level in the static crystal's bands, which is crude at 10²¹ per cm³. Phonon drag and polarons are left out, and whether the crystal can be so doped or so heated isn't calculated."], "caution": "Some of these results are doubtful; see the notes after them.", "values": {"net_doping_per_cm3": [1e+18, 1e+19, 1e+20, 1e+21], "seebeck_coefficient_microvolt_per_K": {"300 K": [-27, -28, -31, -37], "600 K": [-35, -36, -44, -64], "900 K": [-27, -27, -36, -71]}, "seebeck_coefficient_with_scattering_by_density_of_states_microvolt_per_K": {"300 K": [5, 6, 10, 36], "600 K": [13, 13, 17, 41], "900 K": [19, 19, 21, 38]}, "seebeck_coefficient_by_axis_microvolt_per_K": {"a": {"300 K": [-17, -17, -21, -58], "600 K": [-34, -35, -45, -87], "900 K": [-36, -37, -47, -91]}, "c": {"300 K": [-35, -35, -37, -22], "600 K": [-35, -36, -43, -45], "900 K": [-19, -20, -27, -53]}}, "conductivity_over_relaxation_time_1e18_per_ohm_m_s": {"300 K": [28, 29, 31, 54], "600 K": [31, 31, 32, 52], "900 K": [36, 36, 36, 50]}, "conductivity_over_relaxation_time_by_axis_1e18_per_ohm_m_s": {"a": {"300 K": [18, 18, 19, 34], "600 K": [20, 20, 21, 35], "900 K": [24, 24, 24, 35]}, "c": {"300 K": [49, 49, 55, 94], "600 K": [52, 53, 56, 85], "900 K": [60, 60, 61, 79]}}, "undoped_seebeck_coefficient_microvolt_per_K": {"300 K": -27, "600 K": -35, "900 K": -26}, "undoped_seebeck_coefficient_with_scattering_by_density_of_states_microvolt_per_K": {"300 K": 5, "600 K": 13, "900 K": 19}, "undoped_seebeck_coefficient_by_axis_microvolt_per_K": {"a": {"300 K": -17, "600 K": -34, "900 K": -36}, "c": {"300 K": -35, "600 K": -35, "900 K": -19}}, "undoped_conductivity_over_relaxation_time_1e18_per_ohm_m_s": {"300 K": 28, "600 K": 31, "900 K": 36}, "undoped_conductivity_over_relaxation_time_by_axis_1e18_per_ohm_m_s": {"a": {"300 K": 18, "600 K": 20, "900 K": 24}, "c": {"300 K": 49, "600 K": 52, "900 K": 60}}, "undoped_carriers_of_each_sign_per_cm3": {"300 K": 1.7e+20, "600 K": 2.3e+20, "900 K": 3.4e+20}, "fermi_level_above_the_conduction_band_bottom_eV": {"300 K": [0.11, 0.11, 0.13, 0.25], "600 K": [0.09, 0.09, 0.11, 0.23], "900 K": [0.07, 0.07, 0.08, 0.19]}, "conductivity_mass_in_electron_masses": {"300 K": [0.26, 0.27, 0.31, 0.62], "600 K": [0.38, 0.38, 0.41, 0.68], "900 K": [0.56, 0.56, 0.58, 0.8]}, "seebeck_mass_in_electron_masses": {"300 K": [0.69, 0.7, 0.76, 1.6], "600 K": [0.96, 0.97, 1.0, 1.6], "900 K": [1.3, 1.3, 1.3, 1.6]}, "highest_power_factor_over_relaxation_time_1e10_W_per_m_K2_s": {"300 K": 7.4, "600 K": 21, "900 K": 25}, "doping_at_that_power_factor_per_cm3": {"300 K": 1e+21, "600 K": 1e+21, "900 K": 1e+21}, "seebeck_coefficient_at_that_power_factor_microvolt_per_K": {"300 K": -37, "600 K": -64, "900 K": -71}, "overlap_of_these_bands_eV": 0.55}, "structure": {"cell": {"a": 7.539, "c": 4.63}, "sites": [["Y", "3f", 0.429, 0, 0], ["Mg", "3g", 0.7571, 0, 0.5], ["Tl", "1a", 0, 0, 0], ["Tl", "2d", "1/3", "2/3", 0.5]], "relaxed_in": "r²SCAN", "starting_structure": "a measured one from the Crystallography Open Database"}, "ground_state": {"method": "r²SCAN", "program": "dft", "energy_above_hull_meV_per_atom": 0, "magnetic_order": "none"}, "notes_on_the_results": {"notes": ["The undoped crystal's own electrons and holes change the coefficient by 10 μV/K or more up to 10²⁰ per cm³ at 300 K, up to 10²¹ at 600 K and up to 10²¹ at 900 K, and the second set's often at heavier doping and lower temperature too. Those values hang on the overlap, and on giving electrons and holes the same relaxation time. r²SCAN can close a real gap. HSE06 gives these bands no gap.", "The bands have an overlap of 0.55 eV, against an overlap of 0.50 eV without spin–orbit coupling. A narrow gap or an overlap can change much with the method, and these results with it.", "Within 0.3 eV of their bottom, the conduction bands have minima at a point near k = (0.3, 0.03, 0) (one valley, in one spin–orbit branch), at a point near k = (0.2, 0.18, 0) (one valley, in one spin–orbit branch, 0.01 eV higher), at A (one valley, 0.09 eV higher), at a point near k = (0.5, 0, 0.25) (6 valleys, in one spin–orbit branch, 0.19 eV higher) and further off at other points. Here k is in the reciprocal axes of the conventional cell. Valleys with a barrier of under 15 meV between them count as one. Where the coupling parts the spins, a valley that is named for a point may lie beside it.", "If the real crystal has a gap, even HSE06 may leave it too narrow or closed, since the structure was relaxed without one, which can move the bonds that set it.", "The undoped values hang on the overlap, and the coefficient above all on the assumption that electrons and holes have the same relaxation time. At 300, 600 and 900 K the two sets disagree even in its sign, so the bands alone don't settle it.", "The highest power factor is sought among the dopings of 10¹⁷ to 10²¹ per cm³ that give the coefficient the carriers' own sign, and leave the Fermi level within 0.5 eV of the overlap. At 300, 600 and 900 K it is still rising at one of those limits. At 300, 600 and 900 K its coefficient is under 100 μV/K in size, so the carriers' own conduction of heat would leave a poor thermoelectric."]}, "run_times": {"this_property": ["r²SCAN+SOC single point with band energies, 4 runs (9 atoms, 324 k-points): from 18 s (bands at 25 k-points) to 67 s (bands at 246 k-points) on 16 vCPUs (AMD EPYC), summing to 3.2 min.", "BoltzTraP2, band interpolation and Boltzmann transport (9 atoms, 26 bands, 622 irreducible k-points): 26 s on 4 vCPUs (Intel Xeon).", "BoltzTraP2, band interpolation and search for valleys (9 atoms, 26 bands, 622 irreducible k-points): 16 s on 4 vCPUs (Intel Xeon).", "Together these used 55 vCPU-minutes."]}}